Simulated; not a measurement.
{"formula": "Bi2Te3", "space_group": "C2/m", "property": "point defect", "of": {"defect": "Te on Bi's site", "site": ["Bi", "4i", 0.2319, 0, 0.6937]}, "method": {"name": "r²SCAN+rVV10 supercell at one k-point, searched from several starting structures in PBEsol, corrected for its size, and set against HSE06's band edges", "program": "VASP 6.6.1, with our DFT code for the band edges and the permittivity, and pydefect 0.10.1 for the correction", "known_error": "This sort of defect wasn't checked systematically, but donors' levels deeper than 0.1 eV were 0.4 eV from measured ones on average, and anion vacancies' 0.6 eV; formation energies were 0.5 eV off for Schottky and Frenkel pairs, nearly all in halides, and a like calculation of neutral oxygen vacancies was 0.8 eV off."}, "notes": ["Charges from +1 to −1 were calculated, in a supercell of 50 atoms whose images lie 10.2 Å apart. There, at one mean-value k-point, away from Γ, VASP relaxed ten defect structures with PBEsol, and then, with r²SCAN+rVV10, the best at each charge that the defect held. A relaxation stops, often at its first step in the second functional, once it is predicted to gain under 4 meV more in the first or 8 meV in the second, and that gain is counted. One that runs out of steps may have up to 50 meV left. The size correction (after Kumagai and Oba) uses a static permittivity of 20 to 104 by axis, from our DFT code's perturbation theory with r²SCAN. That functional gives this crystal a direct gap of only 0.52 eV, so the permittivity is a rough one, from a coarse k-mesh that avoids the points of high symmetry. Of two sites it is on the one that is lowest at a charge of +1, by 0.08 eV in PBEsol. Its other charges were started only there, and on another site its levels may differ.", "The remaining notes are on the crystal's structure and ground state.", "Without spin–orbit coupling, the gap in r²SCAN+rVV10 of a compound of Pb, Bi or Po can be far wider than the real one, as it is in PbTe and Bi₂Te₃.", "With spin–orbit coupling a gap in r²SCAN+rVV10 is usually too narrow, so it needn't be nearer the real one than the gap without."], "caution": "Some of these results are doubtful; see the notes after them.", "structure": {"cell": {"a": 15.743, "b": 4.322, "c": 10.221, "beta": 94.42}, "sites": [["Bi", "4i", 0.0225, 0, 0.2891], ["Bi", "4i", 0.2319, 0, 0.6937], ["Te", "4i", 0.1737, 0, 0.1364], ["Te", "4i", 0.3641, 0, 0.5049], ["Te", "4i", 0.4288, 0, 0.1387]], "relaxed_in": "r²SCAN+rVV10", "starting_structure": "a calculated one from the Materials Cloud three-dimensional crystals database, as copied in the data set Massive Atomic Diversity"}, "values": {"host_band_gap_eV": 0.54, "stable_charges": [1, 0], "transition_levels": [{"charges": "+1/0", "above_valence_band_eV": 0.54, "below_conduction_band_eV": 0.0, "kind": "shallow donor"}], "formation_energy_with_fermi_level_at_valence_band_top_eV": {"+1": 0.06, "0": 0.59, "-1": 1.15}, "formation_energy_with_fermi_level_in_mid_gap_eV": 0.32, "growth_for_these_energies": {"favours_the_defect": "most", "chemical_potentials_from_elements_at_0_K_eV": {"Te": -0.02, "Bi": -0.49}, "in_equilibrium_with": ["the phases into which the crystal would decompose, in its place", "solid BiTe₂ (structure by analogy)"]}}, "ground_state": {"method": "r²SCAN+rVV10", "program": "our DFT code", "energy_above_hull_meV_per_atom": 66, "magnetic_order": "none"}, "notes_on_the_results": {"notes": ["Aligned by the mean electrostatic potential, HSE06's valence-band top lies 0.17 eV below r²SCAN+rVV10's, and its conduction-band bottom 0.04 eV above r²SCAN+rVV10's, whose gap is 0.33 eV with the supercell's settings. Spin–orbit coupling is left out, and may narrow that gap by up to about 1 eV. Unless it is said below, a deep level stays put while those edges move, so its depth changes by that edge's shift.", "The level (+1/0) is shallow: no deeper state of its electron was found by a search that began in PBEsol, and a hydrogen-like model with a calculated band mass of 0.15 free-electron masses binds it by under 0.01 eV. No negative state was found to be stable in the gap (though the crossing (+1/−1) lies only 0.01 eV inside the conduction band).", "At a charge of +1, it has 5 Te at 2.93 to 3.15 Å, where Bi had 5 Te at 2.95 to 3.26 Å, and lies 0.4 Å off the site, and one Te atom has moved 0.7 Å away from the defect's site.", "At a charge of −1 it or the atoms near it can rearrange, but the best such structure that was found misses being stable by 0.02 eV where it comes nearest: it has 4 Te at 2.93 to 3.09 Å and 1 Bi at 3.39 Å, where Bi had 5 Te at 2.95 to 3.26 Å (of which 1 Te is now 3.57 Å away).", "These energies put the crystal 5 meV per atom above its competing phases of other formulas, which is within the functional's error, so it is taken as level with them, which narrows the chemical potentials' range or fixes them.", "At a charge of −1 at least one starting structure didn't settle, or rearranged the whole cell, and is left out.", "Places off the site weren't searched at a charge of +1, and so small an ion may lie lower at one. Only the nearest neighbours are listed, so longer bonds may be left out.", "The remaining notes are on the crystal's structure and ground state.", "The crystal lies 66 meV per atom above another structure of this formula, a measured one (COD 9012064) in space group R-3m."]}, "run_times": {"this_property": ["Our DFT code, r²SCAN single point, 2 runs (10 atoms): 9 s (36 k-points) and 16 s (120 k-points) on 4 vCPUs (AMD EPYC).", "Our DFT code, r²SCAN single point with band energies, 3 runs (10 atoms, 81 k-points): from 9 s (bands at 47 k-points) to 14 s (bands at 132 k-points) on 16 vCPUs, summing to 35 s.", "Our DFT code, r²SCAN single point with band energies, 2 runs (10 atoms): 14 s (60 k-points, bands at 4 k-points) and 16 s (81 k-points, bands at 20 k-points) on 4 vCPUs (AMD EPYC).", "Our DFT code, HSE06 single point with band energies (10 atoms, 60 k-points, bands at 8 k-points): 5.0 min on 16 vCPUs (Intel Xeon).", "Our DFT code, r²SCAN DFPT permittivity and Born charges with their ground state (10 atoms, 30 k-points): 2.4 min on 16 vCPUs (AMD EPYC).", "Our DFT code, r²SCAN DFPT Γ-point phonons with their ground state (10 atoms, 30 k-points): 7.5 min on 16 vCPUs (AMD EPYC).", "pydefect, finite-size charge corrections, 9 runs: 2 to 3 s each on 4 vCPUs (AMD EPYC), summing to 25 s.", "Its runs, timed or not, include those on the perfect crystal, and any on an element, but not those behind its hull of competing phases."]}}